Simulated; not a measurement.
{"formula": "MgPt2Zn2", "space_group": "C2/m", "property": "optical response and colour of a metal", "method": {"name": "r²SCAN", "program": "dft", "known_error": "In our tests on 21 metals, its reflectance near 633 nm missed the measured one by 4 percentage points in the median, but by 19 to 28 in copper, TiN and AuAl₂, and in an earlier test by 38 in VN."}, "notes": ["The spectrum is that of independent particles, without local fields or spin–orbit coupling. The free electrons' damping isn't calculated, but taken as 0.1 eV. The transitions between bands are smeared by 0.1 eV, and their lifetimes, which would smooth peaks and dips, are left out.", "A reflectance is a flat surface's at normal incidence, and the colour is that of its mirror reflection in daylight. They and ε are means over polarisations. The film is free-standing and has that mean ε, and the sunlight is AM1.5G. The sphere is far smaller than the wavelength, and a value for a range is a mean over photon energy.", "The lowest plasmon is taken as the first energy at which ε₁ rises through zero with an ε₂ under 2, or under 5 if that zero is sharp. The strongest peak of energy loss can lie far higher. Over 8 eV ε₁ often grazes zero, so the plasmon can be many eV wide, and another zero could have counted. Its energy hasn't been tested against measurement."], "values": {"unscreened_plasma_energy_of_free_electrons_eV": 7.05, "least_unscreened_plasma_energy_over_polarisations_eV": 6.69, "polarisation_of_plasmon_and_onset": "none, as they are those of the mean ε", "lowest_plasmon_eV": 15.71, "interband_onset_eV": null, "reflectance_percent": {"450 nm": 48, "550 nm": 54, "633 nm": 63, "650 nm": 65}, "permittivity_at_633_nm": {"ε1": -8.2, "ε2": 12}, "interband_ε2": {"0.5 eV": 37, "0.75 eV": 30, "1 eV": 22, "1.25 eV": 16, "1.5 eV": 17, "2 eV": 11, "3 eV": 11, "5 eV": 6.8}, "plasmonic_quality_−ε1/ε2_at_633_nm": 0.71, "colour_CIELAB": {"L*": 79, "a*": 4, "b*": 6, "C*": 8}, "sunlight_absorbed_by_an_opaque_piece_percent": 32, "daylight_through_a_10_nm_film_percent": 36, "width_of_hyperbolic_range_eV": 0.0, "absorption_of_a_small_sphere_in_water_um2_per_um3": {"400 to 700 nm": 23, "700 to 1350 nm": 4.4}, "mean_interband_ε2_from_800_to_2500_nm": 23}, "structure": {"cell": {"a": 8.52, "b": 3.991, "c": 6.127, "beta": 134.63}, "sites": [["Mg", "2a", 0, 0, 0], ["Pt", "4i", 0.2148, 0, 0.7901], ["Zn", "4i", 0.4207, 0, 0.6131]], "relaxed_in": "r²SCAN", "starting_structure": "a calculated one from the Alexandria database"}, "ground_state": {"method": "r²SCAN", "program": "dft", "energy_above_hull_meV_per_atom": 66, "magnetic_order": "none"}, "notes_on_the_results": {"notes": ["The free electrons' plasma energy is 7.05 eV (7.3 nearly perpendicular to the ab plane, 7.2 along b and 6.7 at 9° from a). With the transitions between bands, the lowest plasmon lies at 15.71 eV, where the mean ε₁ rises through zero and ε₂, with the free electrons' part, is 1.3.", "The mean ε₂ of the transitions between bands is already over 1 at 0.3 eV, the lowest energy that is looked at, so no onset is given. A clear window, in which it stays under 1 just above the plasmon, is looked for only where the plasmon lies under 5 eV.", "The absorption of a small sphere of it in water has no strong, clear peak between 0.5 and 5 eV, but rises to 69 μm² per μm³ by 5 eV. The sphere's plasmon needs ε₁ near −3.5 and a small ε₂.", "From 6.74 eV to 7.30 eV, ε₁ is negative for one polarisation and positive for another. But to count as hyperbolic it has to be larger in size than ε₂ in both, and no such range is 0.05 eV wide. Within that stretch it comes nearest at 6.96 eV, where ε is −1.2 + 4.6i at 59° from a and 0.26 + 4.2i along b."]}, "run_times": {"this_property": ["r²SCAN single point with independent-particle optics (5 atoms, 864 k-points, 432-point k-mesh for the optics, 71 bands, k·p interpolation between the k-points): 1.9 min on 4 vCPUs (Intel Xeon)."]}}